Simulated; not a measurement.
{"formula": "Y3ScSi2", "space_group": "Immm", "property": "magnetic moments under pressure", "method": {"name": "r²SCAN, from cells of slightly less and more volume with the shape and atoms relaxed, at 0 K", "program": "dft", "known_error": "In our tests of r²SCAN on three strongly magnetic metals, the net moment's fall with pressure was within 12% of the measured one in two of them, but three times too small in YFe₂, and in 29 crystals whose d ln m/d ln V was 1 or more, another meta-GGA found no magnetic order in half, and typically differed by a factor of two in the rest."}, "caution": "The crystal's structure or ground state is in some doubt; see the notes after the results.", "values": {"log_moment_slope_with_log_volume": 1.4, "hydrostatic_bulk_modulus_GPa": 70.8}, "structure": {"cell": {"a": 4.258, "b": 4.35, "c": 15.688}, "sites": [["Y", "2a", 0, 0, 0], ["Y", "4j", 0.5, 0, 0.1796], ["Sc", "2c", 0.5, 0.5, 0], ["Si", "4j", 0.5, 0, 0.3697]], "relaxed_in": "r²SCAN", "starting_structure": "a calculated one from the Alexandria database"}, "ground_state": {"method": "r²SCAN", "program": "dft", "energy_above_hull_meV_per_atom": 55, "magnetic_order": "ferromagnetic"}, "notes_on_the_results": {"notes": ["With 2% less and more volume (steps of 0.02 in ln V), and the shape and atoms relaxed, in the same magnetic order, the pressure changes by +1.46 and −1.37 GPa, which is a bulk modulus of 70.8 GPa. Each 1% of volume changes a by 0.40%, b by 0.36% and c by 0.24%.", "The integral of the spin density's size, which is 0.29 μB per atom, changes by −2.89% when squeezed and by +2.71% when stretched, so d ln m/d ln V is 1.40. The net moment changes by −0.039 and +0.035 μB per formula unit.", "The remaining notes are on the crystal's structure and ground state.", "DFT often gives a metal weak moments that the real one lacks, so this one's may not be real."]}, "run_times": {"this_property": ["r²SCAN relaxation in a fixed cell, 6 runs (6 atoms, 576 k-points, spin-polarised): from 15 s to 23 s (both of those: 2 steps) on 16 vCPUs, summing to 1.8 min."]}}